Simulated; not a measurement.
{"formula": "BaPt5Ge3", "space_group": "Cmcm", "property": "band gap", "method": {"name": "HSE06, without phonons or spin–orbit coupling", "program": "dft", "known_error": "In our tests HSE06 closed several narrow gaps, of up to 0.3 eV, and an optical one of 0.75 eV. A zero can also be false where the real crystal has a lower symmetry."}, "structure": {"cell": {"a": 4.028, "b": 12.998, "c": 12.972}, "sites": [["Ba", "4c", 0, 0.1582, 0.25], ["Pt", "4a", 0, 0, 0], ["Pt", "8f", 0, 0.2023, 0.5728], ["Pt", "8f", 0, 0.4496, 0.1443], ["Ge", "4c", 0, 0.8864, 0.25], ["Ge", "8f", 0, 0.3824, 0.5381]], "relaxed_in": "r²SCAN", "starting_structure": "a calculated one from the Alexandria database"}, "values": {"band_gap_eV": 0.0, "band_gap_with_spin_orbit_eV": null}, "ground_state": {"method": "r²SCAN", "program": "dft", "energy_above_hull_meV_per_atom": 0, "band_gap_eV": 0.0, "band_gap_with_spin_orbit_eV": 0.0, "magnetic_order": "none"}, "notes_on_the_results": {"notes": ["HSE06 with spin–orbit coupling wasn't run, since so plain a metal would have no gap with it either."]}, "run_times": {"this_property": ["HSE06 single point with band energies (18 atoms, 81 k-points, bands at 12 k-points): 3.2 min on 16 vCPUs (Intel Xeon)."]}}